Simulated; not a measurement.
{"material": "amorphous In₅₂Sn₂₈Zn₂₀ oxide", "nominal_atomic_percent": {"In": 20.47, "O": 60.63, "Sn": 11.02, "Zn": 7.87}, "how_its_cells_were_made": "The learned potential PET-MAD-S 1.6 cooled 6 melts of about 100 atoms (starting temperature 3300 to 4200 K) at 73 to 93 K/ps, with its pressure corrected to DFT's, to 45% of their starting temperature, and then to 300 K in a few ps. VASP, in r²SCAN+rVV10 without spin, then relaxed each glass's atoms and volume at 0 K. Springs kept the hot anions from pairing. So fast a quench leaves more disorder than a real glass has, and the composition may really crystallise or unmix.", "cell": "Number 3 of 6. One cell's values scatter about the glass's.", "atoms_in_the_cell": {"In": 20, "O": 59, "Sn": 11, "Zn": 7}, "structure": {"method": "A learned potential's quench, last relaxed in r²SCAN+rVV10 by our DFT code.", "cubic_cell_side_angstrom": 10.9, "positions_angstrom": {"In": [[0.7, 6.03, 0.45], [8.63, 5.71, 1.88], [9.06, 7.46, 6.45], [7.07, 1.76, 9.38], [6.49, 7.01, 8.77], [5.26, 1.42, 1.59], [5.01, 1.53, 6.73], [10.14, 2.12, 8.15], [4.56, 10.14, 9.29], [1.15, 0.21, 0.19], [3.56, 6.49, 10.1], [9.49, 3.15, 4.79], [1.97, 0.32, 7.41], [0.47, 5.4, 3.71], [10.62, 10.71, 4.97], [0.79, 8.54, 2.84], [5.82, 3.96, 3.81], [5.52, 6.6, 2.16], [1.16, 5.21, 7.15], [9.08, 9.73, 9.81]], "O": [[3.63, 1.23, 8.51], [4.61, 0.32, 3.37], [6.66, 0.57, 5.81], [7.16, 1.7, 2.61], [5.18, 10.46, 0.56], [7.48, 7.53, 1.9], [9.93, 4.67, 0.46], [6.1, 0.14, 8.31], [2.84, 2.0, 0.43], [2.83, 9.94, 10.32], [7.47, 5.67, 10.17], [4.36, 3.03, 2.64], [6.07, 5.76, 6.79], [7.03, 8.32, 7.08], [4.58, 8.07, 8.78], [5.11, 6.0, 4.07], [9.58, 8.84, 7.99], [10.35, 6.75, 9.8], [9.7, 1.32, 3.89], [6.11, 3.07, 7.87], [3.1, 5.98, 6.38], [4.38, 5.29, 0.89], [9.92, 9.7, 2.96], [0.15, 7.02, 6.79], [0.25, 1.03, 6.57], [2.3, 7.34, 0.72], [9.7, 4.22, 3.01], [3.96, 8.51, 2.96], [8.1, 10.77, 0.44], [4.89, 5.29, 9.07], [10.44, 1.32, 1.14], [8.91, 9.66, 5.54], [10.5, 6.82, 2.19], [0.98, 1.39, 9.25], [8.01, 7.06, 4.7], [1.34, 4.31, 2.1], [8.81, 2.74, 6.69], [1.91, 9.21, 7.66], [7.28, 8.66, 9.94], [2.71, 3.65, 7.7], [0.16, 9.45, 10.21], [5.78, 2.54, 10.79], [1.99, 6.7, 8.73], [8.67, 3.04, 9.46], [1.52, 9.73, 4.56], [3.52, 0.29, 5.99], [0.29, 4.3, 5.42], [7.56, 4.08, 4.86], [4.78, 3.37, 5.64], [4.34, 8.39, 5.58], [1.85, 10.07, 1.88], [5.08, 7.9, 0.58], [0.03, 4.09, 8.54], [7.27, 9.96, 2.79], [8.55, 5.64, 7.64], [6.76, 4.82, 2.01], [8.66, 0.47, 8.46], [2.23, 4.48, 10.47], [1.72, 6.97, 3.85]], "Sn": [[3.42, 9.06, 1.12], [9.3, 4.99, 9.45], [8.86, 0.52, 2.23], [6.77, 9.18, 0.91], [3.55, 9.92, 4.44], [7.43, 4.18, 6.82], [2.49, 2.72, 9.43], [4.4, 4.66, 7.18], [0.5, 8.08, 8.58], [3.09, 3.83, 1.35], [7.66, 10.25, 7.04]], "Zn": [[6.14, 7.28, 5.44], [6.46, 0.39, 3.98], [3.43, 6.83, 4.59], [3.29, 7.86, 7.26], [10.56, 3.17, 1.56], [6.12, 4.44, 0.01], [8.39, 8.57, 3.61]]}}, "density": {"method": "The volume that VASP's r²SCAN+rVV10 gave after the learned potential's quench.", "known_error": "It was 4% from the measured density (root mean square) in 45 oxide glasses and dense films.", "g_per_cm3": 6.42}, "thermal_conductivity": {"method": "Calculated by the harmonic theory of Allen and Feldman, in r²SCAN+rVV10 without spin, by our plane-wave PAW DFT code. That relaxed the cell's atoms again at its volume, to 0.003 eV/Å, and found its force constants by perturbation theory, at 500 eV and Γ. They were interpolated to 4×4×4 wavevectors, with the long-ranged forces of the Born charges. A mode's diffusivity sums its couplings to the others by the heat flux, and we gave that sum's delta function a Gaussian's standard deviation of 1 meV, which is four spacings of the lower half of the modes. The modes have Bose–Einstein statistics, and the structure is frozen at every temperature. Anharmonicity, the long free paths of sound waves, any electrons' heat and a film's interfaces are left out.", "known_error": "It usually reads low, and it failed its check on films. For about 55 bulk oxide glasses at room temperature, it gave a median 0.8 of the measured value, and 0.65 to 1.1 for eight in ten. About a quarter of those were measured as diffusivities, which we multiplied by our own heat capacities. For 19 oxide and nitride films the median was 0.8 too, but that range was 0.5 to 1.6, and it predicted the changes between one laboratory's films no better than assuming none. In–Zn and In–Ga–Zn oxides read 0.45 to 0.75, and no oxide of Hf or Zr could be checked. Other temperatures are nearly unchecked, and the cold values can be much lower still, as Si₃N₄'s was at 100 K.", "at_300_k_w_per_m_k": 0.761, "along_x_y_and_z_at_300_k_w_per_m_k": [0.833, 0.721, 0.728], "by_temperature_w_per_m_k": {"100 K": 0.434, "150 K": 0.564, "200 K": 0.654, "250 K": 0.717, "300 K": 0.761, "400 K": 0.814, "500 K": 0.842, "600 K": 0.859}}, "dielectric_response": {"method": "Perturbation theory in r²SCAN+rVV10 by our DFT code, on a shifted 2×2×2 mesh, with the ions' part from the harmonic modes at Γ. One soft mode can dominate that part in a cell.", "known_error": "These weren't themselves checked against measurements. In 356 oxide cells both constants were a median 2% above those of a method in VASP, whose static constant erred by about 25% against measured oxides. That one was 1.6 to 1.8 times too high for five of nine films with much La or Zr, and only 0.4 to 0.6 of the four highest measured constants, those of Nb₂O₅, SrTa₂O₆, LaLuO₃ and a bismuth borate.", "electronic_dielectric_constant": 4.26, "static_dielectric_constant": 14.8, "mean_born_charges_e": {"In": 3.26, "O": -2.09, "Sn": 3.91, "Zn": 2.14}}, "run_times": ["r²SCAN+rVV10 relaxation, perturbation theory with a field and Allen–Feldman sums in our DFT code (97 atoms): 690 s on 16 vCPUs (AMD EPYC)."]}